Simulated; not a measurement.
{"formula": "InS", "space_group": "P-6m2", "property": "band gap", "method": {"name": "HSE06, without phonons or spin–orbit coupling, but for the values that name the coupling", "program": "dft", "known_error": "In our tests on 150 semiconductors to which it gave 1 to 4 eV, HSE06 missed the measured gap by 0.3 eV on average, and was up to about 1 eV too narrow in ionic ones."}, "values": {"band_gap_eV": 1.66, "gap_type": "direct", "valence_top_at": "Γ", "conduction_bottom_at": "Γ", "least_direct_gap_eV": 1.66, "band_gap_with_spin_orbit_eV": 1.66}, "measured": ["Measured on InS (orthorhombic, Pnnm): band gap 1.9 eV.", "Measured on InS (β, orthorhombic, Pnnm): band gap 2.07 eV (indirect).", "Measured on InS (β, orthorhombic): smallest direct gap 2.58 eV.", "Measured on InS (orthorhombic, Pnnm): smallest direct gap 2.58 eV (single crystal, 10 K, optical absorption)."], "structure": {"cell": {"a": 3.869, "c": 16.24}, "sites": [["In", "2g", 0, 0, 0.0859], ["In", "2h", "1/3", "2/3", 0.4141], ["S", "2g", 0, 0, 0.3421], ["S", "2i", "2/3", "1/3", 0.1579]], "relaxed_in": "r²SCAN+rVV10", "starting_structure": "a guess, made by putting other elements into another crystal's structure, and relaxing or resizing it with learned potentials"}, "ground_state": {"method": "r²SCAN+rVV10", "program": "dft", "energy_above_hull_meV_per_atom": 14, "band_gap_eV": 1.21, "magnetic_order": "none"}, "notes_on_the_results": {"notes": ["Spin–orbit coupling doesn't change the gap in r²SCAN on this structure, and so is taken not to change HSE06's.", "The remaining notes are on the crystal's structure and ground state.", "The crystal lies 14 meV per atom above another structure of this formula, a measured one (COD 1540925) in space group Pnnm."]}, "run_times": {"this_property": ["HSE06 single point (8 atoms, 98 k-points): 16 s on 16 vCPUs (AMD EPYC).", "r²SCAN single point, 2 runs (8 atoms): 7 s (72 k-points) and 17 s (300 k-points) on 4 vCPUs (AMD EPYC).", "r²SCAN single point with band energies, 2 runs (8 atoms, 72 k-points): 10 s (bands at 3 k-points) and 18 s (bands at 56 k-points) on 4 vCPUs (AMD EPYC).", "r²SCAN+SOC single point with band energies (8 atoms, 72 k-points, with a search for the band edges over many further k-points): 18 s on 16 vCPUs (AMD EPYC).", "Together these used 13 vCPU-minutes.", "Of these, the runs added for a study of the band edges with spin–orbit coupling (methods run: r²SCAN, r²SCAN+SOC) used 8.3 vCPU-minutes.", "A calculation may also rest on runs that weren't added for it."]}}